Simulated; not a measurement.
{"material": "amorphous Si₇₅C₂₅ at 2.384 g/cm³", "nominal_atomic_percent": {"C": 25.0, "Si": 75.0}, "how_its_cells_were_made": "Learned potentials (NEPs) cooled 6 melts of about 100 atoms (starting temperature 2800 to 3300 K) at 6.7 to 110 K/ps, at the stated density. Of several coolings of each, the amorphous one of lowest energy was annealed by the learned potential PET-MAD. The amorphous ones were 6 from the NEP fitted to PBEsol. VASP, in r²SCAN+rVV10 without spin, then relaxed each glass's atoms at 0 K. Springs hindered gas molecules from forming while it was hot. The density is an input. So fast a quench leaves far more dangling bonds than a real film has, and the composition may really crystallise or unmix.", "cell": "Number 3 of 6. One cell's values scatter about the glass's.", "atoms_in_the_cell": {"C": 25, "Si": 75}, "structure": {"method": "A learned potential's quench, last relaxed in r²SCAN+rVV10 by our DFT code.", "cubic_cell_side_angstrom": 11.879, "positions_angstrom": {"C": [[4.51, 2.08, 2.12], [11.35, 4.75, 2.87], [6.1, 0.85, 0.03], [7.68, 1.41, 2.86], [4.73, 5.33, 2.26], [7.05, 3.65, 1.12], [2.18, 8.33, 5.76], [5.3, 1.96, 8.67], [9.64, 5.24, 0.9], [10.16, 2.27, 1.22], [2.18, 3.73, 2.83], [2.27, 6.12, 7.81], [3.92, 8.51, 2.98], [8.64, 10.56, 4.22], [7.09, 6.72, 0.69], [8.94, 6.3, 9.97], [11.68, 2.25, 8.09], [4.23, 6.13, 5.19], [0.58, 3.93, 11.84], [8.4, 3.41, 10.58], [9.57, 8.27, 0.34], [0.28, 6.85, 0.76], [2.01, 6.67, 3.14], [11.3, 7.44, 6.71], [1.25, 5.13, 5.5]], "Si": [[11.49, 5.12, 1.01], [9.46, 7.77, 6.75], [0.23, 9.76, 2.81], [10.44, 8.79, 10.56], [5.43, 7.55, 5.7], [10.94, 1.33, 9.65], [1.74, 0.65, 0.05], [2.01, 7.12, 1.33], [0.58, 8.86, 6.72], [8.39, 2.92, 3.97], [7.89, 5.27, 3.94], [3.71, 0.9, 8.29], [2.98, 11.49, 10.14], [1.11, 5.12, 3.65], [2.57, 6.42, 6.0], [11.18, 4.14, 8.42], [8.99, 7.85, 9.03], [8.4, 1.69, 6.08], [3.37, 7.45, 8.67], [3.69, 8.9, 6.82], [6.63, 3.91, 11.16], [4.6, 11.07, 6.84], [6.32, 1.96, 1.62], [5.01, 3.73, 7.89], [10.57, 3.02, 2.98], [2.14, 3.47, 5.79], [7.78, 8.52, 0.96], [11.25, 10.82, 9.44], [3.34, 9.21, 1.19], [6.91, 5.19, 7.94], [6.88, 10.74, 7.54], [4.4, 4.17, 5.45], [2.22, 3.91, 0.89], [5.83, 6.15, 11.23], [7.06, 1.22, 8.12], [5.38, 9.23, 3.93], [2.7, 4.49, 8.7], [3.56, 2.13, 0.39], [9.12, 0.74, 1.7], [7.48, 0.25, 4.35], [10.89, 7.94, 1.66], [1.76, 2.44, 7.83], [7.85, 0.15, 11.58], [8.89, 3.58, 0.54], [4.08, 3.7, 3.04], [0.8, 4.87, 10.19], [7.56, 6.42, 6.01], [3.89, 6.6, 3.37], [5.16, 11.49, 4.6], [0.44, 7.24, 10.8], [0.32, 5.84, 7.01], [8.9, 4.65, 9.26], [1.52, 9.94, 8.95], [3.58, 0.7, 3.14], [5.3, 2.11, 10.65], [4.91, 11.09, 11.72], [6.87, 9.92, 11.23], [1.84, 2.14, 3.89], [2.44, 8.48, 10.59], [2.07, 8.42, 3.88], [6.92, 8.99, 9.14], [2.04, 11.07, 1.85], [5.68, 6.95, 9.05], [6.61, 5.32, 1.96], [7.56, 9.43, 3.14], [8.81, 10.01, 6.11], [8.61, 1.64, 9.89], [3.8, 5.7, 0.6], [11.52, 1.33, 4.3], [11.66, 2.17, 11.82], [9.85, 5.91, 2.74], [10.29, 11.26, 3.37], [10.88, 10.8, 7.04], [8.86, 6.52, 11.75], [10.83, 1.29, 6.59]]}}, "density": {"method": "It's an input.", "g_per_cm3": 2.38}, "pressure": {"method": "The static pressure at that density, in r²SCAN+rVV10 by our DFT code.", "known_error": "It was within 1.5 GPa of VASP's in 19 films. It depends on the quench, and isn't a prediction of a deposited film's stress.", "gpa": -5.0}, "thermal_conductivity": {"method": "Calculated by the harmonic theory of Allen and Feldman, in r²SCAN+rVV10 without spin, by our plane-wave PAW DFT code. That relaxed the cell's atoms again at its volume, to 0.003 eV/Å, and found its force constants by perturbation theory, at 500 eV and the k-point (¼, ¼, ¼). They were interpolated to 4×4×4 wavevectors. The long-ranged forces of the Born charges are left out in this cell, where the filled and empty levels at that k-point, which may be a defect's, lie within 0.5 eV, and the levels there are smeared by 0.05 eV. A mode's diffusivity sums its couplings to the others by the heat flux, and we gave that sum's delta function a Gaussian's standard deviation of 1.3 meV, which is four spacings of the lower half of the modes. The modes have Bose–Einstein statistics, and the structure is frozen at every temperature. Anharmonicity, the long free paths of sound waves, any electrons' heat and a film's interfaces are left out.", "known_error": "It failed its check, and can read far too low. For 17 films of silicon nitride, silicon and carbon at room temperature, it gave a median 0.7 of the measured value, and 0.4 to 1.0 for eight in ten. It told them apart no better than one constant does. Hydrogenated silicon came out at a third of the measured value, and a bulk diamond-like carbon at under a tenth. Three carbon films read 0.8 to 1.5 at room temperature, and 0.4 to 0.9 at 100 K.", "cautions": ["Some of these results are doubtful; see the notes after them."], "at_300_k_w_per_m_k": 0.819, "along_x_y_and_z_at_300_k_w_per_m_k": [0.892, 0.809, 0.756], "by_temperature_w_per_m_k": {"100 K": 0.43, "150 K": 0.606, "200 K": 0.712, "250 K": 0.777, "300 K": 0.819, "400 K": 0.866, "500 K": 0.89, "600 K": 0.904}, "notes_on_the_results": {"cautions": ["In this cell, halving or doubling the Gaussian changes the value at 100 K by 17%."]}}, "run_times": ["r²SCAN+rVV10 relaxation, perturbation theory and Allen–Feldman sums in our DFT code (100 atoms): 595 s on 16 vCPUs (AMD EPYC)."]}